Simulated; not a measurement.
{"formula": "LiVO(PO4)", "space_group": "Pnma", "property": "band gap", "method": {"name": "HSE06, without phonons or spin–orbit coupling", "program": "dft", "known_error": "In our tests on seven magnetic oxides of Ti or V, HSE06's gap was 0.9 to 2.2 eV wider than the measured one."}, "notes": ["Excitations within a partly filled d shell can absorb light far below this gap.", "Coordinates of k are in the reciprocal axes of the conventional cell.", "The remaining notes are on the crystal's structure and ground state.", "r²SCAN+U can choose the wrong magnetic order, or give one to a crystal that really has none.", "A U can give moments to a compound with one d electron that really has none, as it does the metal SrVO₃, and VO₂, whose ions really pair."], "structure": {"cell": {"a": 7.374, "b": 6.297, "c": 7.215}, "sites": [["Li", "4a", 0, 0, 0], ["V", "4c", 0.1716, 0.25, 0.2792], ["P", "4c", 0.3744, 0.25, 0.8742], ["O", "4c", 0.0467, 0.25, 0.5097], ["O", "4c", 0.2035, 0.25, -0.0012], ["O", "4c", 0.3864, 0.25, 0.3413], ["O", "8d", 0.1286, 0.5555, 0.245]], "relaxed_in": "r²SCAN+U (U = 1 eV on V)", "starting_structure": "a calculated one from the Materials Project"}, "values": {"band_gap_eV": 3.4, "gap_type": "direct", "valence_top_at": "zone-boundary point k = (0, 0.5, 0.5)", "conduction_bottom_at": "zone-boundary point k = (0, 0.5, 0.5)", "least_direct_gap_eV": 3.4, "sizes_of_the_largest_moments_within_atomic_spheres_μB": {"V": 0.72}}, "ground_state": {"method": "r²SCAN+U", "program": "dft", "energy_above_hull_meV_per_atom": 0, "band_gap_eV": 1.78, "magnetic_order": "antiferromagnetic"}, "notes_on_the_results": {"notes": ["The valence bands are as high at the zone-boundary point k = (0, 0, 0.5), to within 0.01 eV."]}, "run_times": {"this_property": ["HSE06 single point with band energies (32 atoms, 36 k-points, bands at 6 k-points, spin-polarised): 2.3 min on 16 vCPUs (AMD EPYC)."]}}